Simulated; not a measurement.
{"material": "amorphous SiO₂/largely crystalline HfO₂ with an oxide layer of 75% Zr and 25% P", "family": "dipole layers between amorphous silica and largely crystalline hafnia", "design": {"dopant": "P", "codopant": "Zr", "share": 75}, "added_cations_1e14_per_cm2": {"P": 1.81, "Zr": 5.44}, "method": "Learned potentials made this structure. NEP89 quenched the two films, and PET-MAD relaxed them, and then, with every mass set to 25 u, melted the middle of the stack at 5000 K, held it at 3200 K for 4.5 ps, cooled it to 1400 K in 9 ps and then to 100 K, and relaxed it. r²SCAN at 500 eV (PAW, Γ point, dipole correction) then relaxed it for up to 12 steps, towards 0.12 eV/Å. Atoms tagged 0 stayed where the potentials put them, and those tagged 2 moved as one body. The undoped stacks' and crystalline oxides' values were calculated beforehand in the DFT code, with the same PAW files. A threshold shift is the vacuum step of a blank, which is the same stack with a layer of HfO₂, less this stack's. In trials with P alone, no chain of bonds joined the silica to the hafnia in 3 of 16 cells. The shift of such a cell is that of two separate faces with the oxide between them, and not of a bonded gate stack.", "check_against_measurements": "This method missed its check: for six elements, differences between mean shifts were 0.32 V off, where 0.25 was allowed and predicting no change gives 0.44. That supports a large change's direction, and not its size. The other quantities are unchecked. No measured shift was compared for P. No measured shift was compared for Zr.", "limits": "There is no silicon channel, gate metal or fixed charge, and the layer was put at the interface by hand. The potentials have no explicit long-range electrostatics. PET-MAD's energies favour large dipoles more than r²SCAN's do, so it probably exaggerates differences between layers. The slab's free faces can set its gap. The melt's height is fixed by an assumed volume for each oxide, which the added thickness mostly repeats.", "note": "This is one small glass. Its step scatters from glass to glass by 0.6 to 1.2 V, depending on the layer, so only the mean of many is a prediction. A state's shares are as the DFT code divides it among the atoms, and another division would give other shares.", "zero_of_the_shifts": "The blank only adds HfO₂ to HfO₂, which should shift nothing, yet its vacuum step lies 0.26 ± 0.05 V from that of the stack with no layer, for an unknown cause. So the zero of these shifts is unsure by about that much, and those from the blank were mostly more negative than the measured ones. This layer's mean shift is negative from the blank and positive from the stack with no layer, so the calculation doesn't show which way it moves a threshold.", "threshold_shift_of_all_cells_V": {"mean": -0.114, "standard_error": 0.075, "cells": 125, "mean_from_the_stack_with_no_layer": 0.138}, "r2SCAN": {"vacuum_step_hafnia_less_silica_eV": 0.626, "slab_gap_eV": 3.159, "highest_filled_state_shares": {"O": 0.95, "Si": 0.0, "Hf": 0.04, "Zr": 0.0, "P": 0.0}, "lowest_empty_state_shares": {"O": 0.55, "Si": 0.16, "Hf": 0.03, "Zr": 0.26, "P": 0.0}, "threshold_shift_V": -2.087, "largest_force_left_eV_per_angstrom": 0.115, "dopants": {"P": {"effective_coordination_number": 3.99, "oxygen_bond_angstrom": 1.544, "share_of_its_oxygens_on_Si": 0.0, "share_of_its_oxygens_on_Hf": 0.62}, "Zr": {"effective_coordination_number": 4.87, "oxygen_bond_angstrom": 2.052, "share_of_its_oxygens_on_Si": 0.19, "share_of_its_oxygens_on_Hf": 0.48}}, "Si_O_Si_bridges": 46, "oxygens_on_one_Si": 4, "O_O_bonds": 0}, "structure_from_the_learned_potentials": {"cell_angstrom": [10.5, 10.5, 29.0], "elements": "O Si O O O O O O O O O O O Si Si Si O O Si Si O O O O Si Si O Si Si O Si O Si O O O O Si O Si Si O O O Si O O O O O Si O O O O O O O Si O Si O Si O O Si Si Si Si O O O Hf O O Hf Hf O O O O O O O O O O O O Hf O O O Hf O Hf O O O O O O Hf O Hf O O Hf Hf Hf O O Hf O O O Hf Hf O O O O Hf O Hf Hf O Hf O Hf O Hf O O Hf Hf O O O Hf O O O Hf Zr O O O O O P O Zr Zr Zr O O O O Zr Zr O O O O P O O O", "tags": "0110011100010000110011011111000110010011100000101001011000011110001100111112112222211121222111121121222111221121222211221121212211222112221112121111111111111111111111111", "positions_angstrom": [[9.02, 7.674, 5.913], [7.951, 7.816, 11.871], [3.315, 7.592, 10.544], [6.569, 7.898, 8.523], [5.704, 0.952, 7.565], [2.96, 9.156, 12.701], [7.044, 6.589, 12.347], [2.556, 1.787, 9.517], [7.184, 9.766, 5.975], [5.627, 4.313, 5.347], [6.888, 3.154, 7.232], [1.257, 3.195, 11.359], [9.786, 10.264, 5.873], [10.114, 6.482, 6.251], [3.222, 9.884, 6.193], [6.782, 3.162, 5.604], [4.576, 5.901, 16.52], [0.795, 7.564, 10.765], [4.653, 4.762, 6.613], [9.652, 3.538, 5.888], [5.644, 6.051, 10.258], [1.272, 7.446, 13.528], [3.261, 10.345, 7.745], [5.918, 2.677, 9.584], [5.814, 5.6, 11.836], [2.032, 6.91, 9.814], [2.21, 9.848, 10.074], [0.304, 7.104, 12.27], [9.175, 4.836, 8.51], [6.327, 1.685, 5.113], [5.993, 0.391, 6.041], [7.103, 10.181, 9.885], [3.265, 9.12, 11.1], [0.166, 2.249, 5.746], [3.303, 5.57, 6.188], [0.155, 5.494, 12.158], [5.41, 5.811, 7.579], [2.508, 6.942, 6.605], [4.783, 9.686, 10.988], [5.57, 2.783, 11.143], [7.694, 8.86, 9.147], [2.224, 7.022, 8.198], [3.272, 8.268, 6.113], [9.987, 6.098, 7.843], [8.67, 9.215, 6.404], [1.891, 0.118, 5.572], [8.331, 7.934, 10.327], [4.352, 3.371, 7.449], [6.073, 1.331, 11.748], [10.084, 5.055, 5.441], [0.534, 0.724, 6.275], [9.851, 4.406, 9.913], [1.067, 7.062, 5.894], [2.633, 1.17, 12.181], [6.323, 4.036, 11.82], [8.748, 9.251, 8.025], [8.274, 3.358, 5.032], [9.363, 3.619, 7.471], [5.638, 2.512, 8.038], [3.991, 3.104, 11.261], [6.228, 10.308, 11.235], [4.621, 5.702, 12.946], [0.629, 4.592, 10.88], [4.597, 10.316, 5.473], [0.81, 0.624, 7.905], [6.348, 6.304, 8.779], [2.584, 2.314, 11.055], [2.336, 8.551, 14.09], [2.168, 0.381, 8.795], [7.698, 5.417, 8.774], [7.561, 6.427, 16.101], [1.859, 5.328, 10.101], [0.056, 7.559, 18.637], [9.164, 9.139, 18.1], [7.239, 9.141, 20.278], [1.983, 0.734, 23.536], [3.975, 1.932, 18.732], [8.656, 6.677, 18.734], [3.732, 7.132, 23.967], [3.732, 9.939, 23.908], [7.231, 9.941, 23.916], [7.234, 1.883, 23.966], [3.733, 4.69, 23.913], [0.297, 0.725, 20.012], [5.952, 1.258, 19.511], [5.972, 4.599, 18.204], [8.973, 4.736, 21.96], [10.273, 1.268, 16.799], [8.982, 7.458, 22.152], [8.982, 0.736, 23.538], [5.481, 9.984, 21.954], [6.456, 9.072, 15.695], [3.49, 3.366, 20.181], [5.284, 9.823, 19.803], [1.238, 9.117, 17.805], [1.983, 5.984, 23.54], [0.482, 6.053, 19.858], [1.102, 2.268, 14.523], [8.972, 9.985, 21.954], [6.946, 0.935, 14.338], [7.231, 4.692, 23.921], [5.482, 4.736, 21.959], [5.484, 0.735, 23.54], [3.651, 5.71, 18.836], [2.107, 10.156, 19.714], [3.606, 8.712, 20.295], [3.732, 1.88, 23.966], [0.234, 3.321, 22.44], [0.081, 2.211, 18.655], [2.1, 4.747, 19.82], [1.98, 4.732, 21.958], [7.47, 3.668, 20.281], [3.735, 8.57, 22.437], [1.984, 2.206, 22.148], [5.483, 7.457, 22.154], [1.98, 9.981, 21.953], [0.05, 9.87, 16.317], [9.052, 4.928, 19.848], [0.23, 9.94, 23.906], [0.234, 7.132, 23.966], [3.648, 0.736, 20.339], [2.016, 1.5, 18.406], [0.233, 8.569, 22.436], [0.197, 8.748, 20.281], [7.233, 3.326, 22.443], [9.016, 10.123, 19.916], [7.234, 7.134, 23.968], [3.734, 3.321, 22.44], [0.279, 3.555, 20.263], [7.153, 2.641, 18.527], [0.234, 1.881, 23.965], [8.981, 5.986, 23.543], [5.485, 2.208, 22.154], [4.26, 0.404, 15.287], [7.594, 7.947, 17.289], [5.484, 5.985, 23.544], [8.983, 2.209, 22.152], [0.232, 4.69, 23.911], [5.809, 8.529, 18.049], [4.566, 9.229, 16.454], [5.954, 4.16, 15.024], [1.983, 7.455, 22.15], [5.551, 1.893, 17.275], [7.232, 8.575, 22.44], [7.845, 9.742, 14.384], [7.144, 9.278, 12.306], [8.651, 3.669, 14.021], [3.811, 3.69, 17.374], [3.893, 2.876, 14.411], [1.581, 9.83, 14.834], [4.544, 4.986, 17.785], [8.625, 1.299, 18.92], [7.884, 4.568, 15.602], [9.684, 2.28, 14.979], [4.058, 4.911, 14.771], [9.542, 0.317, 14.481], [2.087, 4.969, 15.529], [9.043, 3.75, 18.281], [9.358, 7.832, 12.676], [5.705, 2.095, 15.364], [2.667, 1.235, 14.157], [10.186, 4.336, 15.934], [1.259, 4.151, 17.865], [0.654, 6.415, 16.994], [7.756, 2.676, 16.347], [0.946, 4.968, 16.561], [9.016, 8.686, 15.745], [3.932, 10.254, 18.066], [3.442, 8.064, 15.15]]}, "structure_after_r2SCAN": {"cell_angstrom": [10.5, 10.5, 29.0], "elements": "O Si O O O O O O O O O O O Si Si Si O O Si Si O O O O Si Si O Si Si O Si O Si O O O O Si O Si Si O O O Si O O O O O Si O O O O O O O Si O Si O Si O O Si Si Si Si O O O Hf O O Hf Hf O O O O O O O O O O O O Hf O O O Hf O Hf O O O O O O Hf O Hf O O Hf Hf Hf O O Hf O O O Hf Hf O O O O Hf O Hf Hf O Hf O Hf O Hf O O Hf Hf O O O Hf O O O Hf Zr O O O O O P O Zr Zr Zr O O O O Zr Zr O O O O P O O O", "tags": "0110011100010000110011011111000110010011100000101001011000011110001100111112112222211121222111121121222111221121222211221121212211222112221112121111111111111111111111111", "positions_angstrom": [[9.02, 7.674, 5.913], [7.96, 7.777, 11.805], [3.351, 7.558, 10.466], [6.569, 7.898, 8.523], [5.704, 0.952, 7.565], [3.14, 9.129, 12.572], [7.149, 6.498, 12.277], [2.544, 1.801, 9.476], [7.184, 9.766, 5.975], [5.627, 4.313, 5.347], [6.888, 3.154, 7.232], [1.261, 3.194, 11.346], [9.786, 10.264, 5.873], [10.114, 6.482, 6.251], [3.222, 9.884, 6.193], [6.782, 3.162, 5.604], [4.936, 6.047, 16.297], [0.812, 7.587, 10.721], [4.653, 4.762, 6.613], [9.652, 3.538, 5.888], [5.655, 6.04, 10.234], [1.337, 7.547, 13.446], [3.261, 10.345, 7.745], [5.942, 2.623, 9.574], [5.871, 5.555, 11.791], [2.035, 6.894, 9.804], [2.215, 9.826, 10.033], [0.343, 7.156, 12.241], [9.175, 4.836, 8.51], [6.327, 1.685, 5.113], [5.993, 0.391, 6.041], [7.185, 10.215, 9.864], [3.34, 9.098, 10.979], [0.166, 2.249, 5.746], [3.303, 5.57, 6.188], [0.174, 5.548, 12.141], [5.41, 5.811, 7.579], [2.508, 6.942, 6.605], [4.839, 9.669, 10.754], [5.562, 2.759, 11.125], [7.701, 8.859, 9.143], [2.224, 7.022, 8.198], [3.272, 8.268, 6.113], [9.987, 6.098, 7.843], [8.67, 9.215, 6.404], [1.891, 0.118, 5.572], [8.368, 7.9, 10.271], [4.352, 3.371, 7.449], [6.011, 1.291, 11.749], [10.084, 5.055, 5.441], [0.534, 0.724, 6.275], [9.844, 4.408, 9.914], [1.067, 7.062, 5.894], [2.72, 1.141, 12.07], [6.371, 3.992, 11.756], [8.748, 9.251, 8.025], [8.274, 3.358, 5.032], [9.363, 3.619, 7.471], [5.638, 2.512, 8.038], [3.996, 3.152, 11.174], [6.244, 10.292, 11.178], [4.676, 5.703, 12.847], [0.621, 4.596, 10.891], [4.597, 10.316, 5.473], [0.81, 0.624, 7.905], [6.348, 6.304, 8.779], [2.598, 2.332, 11.018], [2.539, 8.536, 13.963], [2.168, 0.381, 8.795], [7.698, 5.417, 8.774], [7.868, 6.432, 15.781], [1.84, 5.319, 10.082], [0.326, 7.569, 18.358], [9.45, 9.169, 17.803], [7.519, 9.16, 19.945], [2.255, 0.752, 23.212], [4.224, 1.946, 18.386], [8.928, 6.696, 18.437], [4.004, 7.151, 23.644], [4.004, 9.958, 23.585], [7.503, 9.96, 23.592], [7.506, 1.901, 23.643], [4.005, 4.708, 23.59], [0.574, 0.754, 19.69], [6.224, 1.264, 19.145], [6.196, 4.621, 18.0], [9.245, 4.755, 21.636], [10.448, 1.253, 16.542], [9.253, 7.476, 21.828], [9.254, 0.754, 23.215], [5.753, 10.003, 21.631], [6.789, 9.082, 15.422], [3.734, 3.378, 19.795], [5.566, 9.832, 19.473], [1.542, 9.103, 17.559], [2.255, 6.003, 23.217], [0.753, 6.076, 19.558], [1.349, 2.241, 14.419], [9.244, 10.004, 21.63], [7.472, 0.978, 14.125], [7.502, 4.711, 23.598], [5.754, 4.755, 21.635], [5.756, 0.753, 23.216], [3.883, 5.756, 18.546], [2.365, 10.162, 19.411], [3.877, 8.741, 19.959], [4.004, 1.899, 23.642], [0.505, 3.339, 22.116], [0.346, 2.234, 18.345], [2.346, 4.771, 19.534], [2.252, 4.75, 21.634], [7.74, 3.688, 19.966], [4.006, 8.589, 22.114], [2.255, 2.224, 21.825], [5.755, 7.476, 21.831], [2.252, 9.999, 21.629], [0.314, 9.875, 16.114], [9.316, 4.942, 19.546], [0.502, 9.958, 23.582], [0.505, 7.151, 23.642], [3.924, 0.756, 19.969], [2.281, 1.492, 18.024], [0.505, 8.588, 22.112], [0.455, 8.774, 19.98], [7.505, 3.344, 22.119], [9.282, 10.157, 19.613], [7.506, 7.152, 23.645], [4.005, 3.34, 22.116], [0.549, 3.578, 19.946], [7.421, 2.677, 18.226], [0.506, 1.9, 23.641], [9.253, 6.005, 23.22], [5.757, 2.226, 21.83], [4.647, 0.35, 14.958], [7.89, 7.921, 17.009], [5.756, 6.004, 23.22], [9.255, 2.228, 21.828], [0.503, 4.709, 23.588], [6.097, 8.5, 17.753], [4.883, 9.173, 16.168], [6.231, 4.15, 14.74], [2.254, 7.473, 21.827], [5.8, 1.994, 16.936], [7.504, 8.593, 22.116], [8.219, 9.689, 14.139], [7.12, 9.211, 12.207], [8.93, 3.611, 13.667], [4.099, 3.852, 16.91], [4.17, 2.835, 14.203], [1.909, 9.842, 14.731], [4.825, 5.082, 17.518], [8.885, 1.343, 18.648], [8.166, 4.582, 15.219], [9.869, 2.194, 14.702], [4.272, 4.869, 14.708], [9.951, 0.216, 14.193], [2.278, 5.011, 15.226], [9.319, 3.777, 17.981], [9.371, 7.889, 12.619], [6.043, 2.071, 15.043], [2.922, 1.231, 14.049], [10.4, 4.343, 15.628], [1.513, 4.151, 17.544], [0.864, 6.423, 16.698], [8.051, 2.727, 16.05], [1.144, 4.976, 16.264], [9.341, 8.645, 15.49], [4.262, 10.278, 17.694], [3.687, 7.987, 14.926]]}, "run_times": ["melt and quench of 2 cells with the learned potential PET-MAD, 64 runs (169 atoms): 2,249 to 5,240 s each on 4 vCPUs (AMD EPYC, Intel Xeon).", "r²SCAN relaxation, 126 runs (169 atoms): 118 to 813 s each on 16 vCPUs (AMD EPYC, Intel Xeon).", "HSE06 single point, 3 runs (169 atoms): 500 to 731 s each on 16 vCPUs (AMD EPYC)."]}